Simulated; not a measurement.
{"formula": "Ag5F7", "space_group": "P-1", "property": "effective masses", "method": {"name": "r²SCAN without spin–orbit coupling or phonons, as the bare bands' conductivity masses, averaged over each edge's carriers at 300 K", "program": "The DFT code and BoltzTraP2 26.3.1", "known_error": "We have no test on magnets or on bands as narrow as its holes', whose masses depend strongly on the functional, and whose real carriers often hop as small polarons."}, "notes": ["A carrier's mass is the harmonic mean over directions.", "The distance to the next band is the least at one k-point, among the states within 0.1 eV of the edge.", "The moments are held in their order, which a real crystal may have lost at 300 K. Another order, even of nearly the same energy, can halve or double a heavy mass.", "Values are capped at 50 mₑ. A heavier mass is only rough, and the interpolation's noise can make it far too light.", "The remaining notes are on the crystal's structure and ground state.", "r²SCAN can choose the wrong magnetic order, or give one to a crystal that really has none."], "caution": "Some of these results are doubtful; see the notes after them.", "structure": {"cell": {"a": 3.348, "b": 5.68, "c": 9.579, "alpha": 104.77, "beta": 92.27, "gamma": 100.23}, "sites": [["Ag", "1a", 0, 0, 0], ["Ag", "2i", 0.14, 0.2248, 0.417], ["Ag", "2i", 0.3426, 0.5983, 0.1935], ["F", "1f", 0.5, 0, 0.5], ["F", "2i", -0.0376, 0.9387, 0.2097], ["F", "2i", 0.209, 0.4997, 0.6362], ["F", "2i", 0.2943, 0.6917, 0.9497]], "relaxed_in": "r²SCAN", "starting_structure": "a calculated one from the Alexandria database"}, "values": {"electron_mass_mₑ": 3.0, "electron_masses_by_direction_mₑ": {"at 9° from [1−11]": 1.4, "at 26° from [1−1−1]": 4.0, "at 25° from the normal to the bc plane": 24}, "electron_density_of_states_mass_mₑ": 4.5, "effective_density_of_conduction_states_at_300_K_per_cm3": 2.4e+20, "distance_to_the_next_conduction_band_of_its_spin_eV": 0.16, "hole_mass_mₑ": 4.9, "hole_masses_by_direction_mₑ": {"at 10° from [101]": 2.0, "at 26° from [1−1−1]": 13, "at 19° from [110]": "over 50"}, "hole_density_of_states_mass_mₑ": 11, "effective_density_of_valence_states_at_300_K_per_cm3": 8.9e+20, "distance_to_the_next_valence_band_of_its_spin_eV": 0.03}, "ground_state": {"method": "r²SCAN", "program": "dft", "energy_above_hull_meV_per_atom": 2, "magnetic_order": "antiferromagnetic"}, "notes_on_the_results": {"notes": ["Holes: 1.96 mₑ at 10° from [101], 13.2 at 26° from [1−1−1] and 53 at 19° from [110], with a harmonic mean of 4.95. Their density-of-states mass, with all bands and valleys, is 10.8 mₑ. At the edge's own wavevector, the next band of its spin lies 0.27 eV lower. Among the states within 0.1 eV of the edge, that vertical distance falls to about 0.03 eV.", "The gap of these bands, 0.28 eV, is well under HSE06's, 0.78, so their edges may be other states than the real ones, or have other shapes.", "The magnetic cell is twice as large as the crystal's primitive cell. That folds the bands, so the next band can be the same one, brought from another wavevector.", "The remaining notes are on the crystal's structure and ground state.", "Without a U, the gap in r²SCAN of a compound with moments on an open d shell can be several times too narrow."]}, "run_times": {"this_property": ["r²SCAN single point with band energies, 9 runs (24 atoms, 320 k-points, spin-polarised): from 68 s (bands at 2 k-points) to 2.0 min (bands at 148 k-points) on 16 vCPUs (AMD EPYC), summing to 13 min.", "BoltzTraP2, band interpolation and Boltzmann transport (24 atoms, 18 bands, 619 irreducible k-points): 14 s on 4 vCPUs (AMD EPYC).", "Together these used 3.5 vCPU-hours."]}}